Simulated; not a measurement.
{"formula": "Mg2FeIrO6", "space_group": "R3", "property": "plasma frequency and Fermi velocity", "method": {"name": "r²SCAN+U (U = 2.5 eV on Fe)", "program": "The DFT code and BoltzTraP2 26.3.1", "known_error": "In our tests on 28 metals, its plasma frequencies missed the measured ones by 13% in the median and were mostly too high, most of all in the magnets Fe and FeSn, at 1.7 and 2.6 times the measured."}, "notes": ["BoltzTraP2 interpolated the bands from 2756 irreducible k-points. The sums over the Fermi surface are at 300 K, without spin–orbit coupling, averaged over magnetic domains. The plasma frequency is Drude's, unscreened. All electrons are taken to have one mean free path λ, which isn't calculated. Correlations that make electrons heavier are left out.", "These figures depend on the U, and this method can leave a real Mott insulator metallic.", "These are the figures of the magnetic order that is given, and can change much with that order.", "The remaining notes are on the crystal's structure and ground state.", "The magnetic orders were compared without spin–orbit coupling, which is strong on Ir, and can change which is lowest.", "r²SCAN+U can choose the wrong magnetic order, or give one to a crystal that really has none."], "caution": "Some of these results are doubtful; see the notes after them.", "values": {"plasma_frequency_eV": 0.27, "rms_fermi_velocity_1e5_m_per_s": 0.81, "resistivity_times_mean_free_path_1e-16_ohm_m2": 588, "lowest_plasma_frequency_eV": 0.26, "highest_plasma_frequency_eV": 0.27, "resistivity_times_mean_free_path_along_best_axis_1e-16_ohm_m2": 584, "resistivity_times_mean_free_path_along_worst_axis_1e-16_ohm_m2": 596, "spin_polarisation_of_current_percent": 100}, "structure": {"cell": {"a": 5.106, "c": 13.697}, "sites": [["Mg", "3a", 0, 0, 0], ["Mg", "3a", 0, 0, 0.4951], ["Fe", "3a", 0, 0, 0.2091], ["Ir", "3a", 0, 0, 0.6997], ["O", "9b", 0.0382, 0.3471, 0.7714], ["O", "9b", 0.0396, 0.6816, 0.2732]], "relaxed_in": "r²SCAN+U (U = 2.5 eV on Fe)", "starting_structure": "a calculated one from the Alexandria database"}, "ground_state": {"method": "r²SCAN+U", "program": "dft", "energy_above_hull_meV_per_atom": 64, "magnetic_order": "ferrimagnetic", "kind_of_order_is_decided_in_this_method": false}, "notes_on_the_results": {"notes": ["The plasma frequency is 0.27 eV in the ab plane and 0.26 along c, with a root mean square of 0.27.", "The resistivity times λ is 584 × 10⁻¹⁶ Ω m² in the ab plane and 596 along c, with a harmonic mean of 588.", "The mean plasma frequency is 0.27 eV for the majority spin and 0.00 eV for the minority spin, which add in squares. In these sums the two spins have 0.04 and 0.00 states per eV and atom. With one relaxation time, the current's spin polarisation is 100%, in favour of the majority spin.", "In this method it has few carriers, whose number rests on a slight overlap of the bands, so these figures are only rough.", "The remaining notes are on the crystal's structure and ground state.", "The magnetic order is undecided, since the states that were compared may fill their orbitals differently.", "A distortion to a lower symmetry strains the crystal by up to 0.6% and shifts atoms by up to 0.04 Å, which is averaged out in the structure that is given.", "The crystal comes out as a metal with its U, which suits insulators: a U favours moments, and an order of charges or orbitals that would open a gap can be missed."]}, "run_times": {"this_property": ["r²SCAN+U single point with band energies, 8 runs (10 atoms, 900 k-points, spin-polarised): from 46 s (bands at 365 k-points) to 2.0 min (bands at 919 k-points) on 16 vCPUs, summing to 10 min.", "BoltzTraP2, band interpolation and Boltzmann transport, 3 runs (10 atoms, 4 bands): from 5 s (365 irreducible k-points) to 46 s (2,756 irreducible k-points) on 4 vCPUs (AMD EPYC), summing to 58 s.", "Together these used 2.7 vCPU-hours."]}}